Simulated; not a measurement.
{"formula": "SrGeAs2", "space_group": "I-42d", "property": "band gap", "method": {"name": "HSE06, without phonons or spin–orbit coupling, but for the values that name the coupling", "program": "dft", "known_error": "In our tests on 27 semiconductors to which it gave under 1 eV, HSE06 missed the measured gap by 0.2 eV on average."}, "notes": ["HSE06's band edges were sought on its k-mesh, at points where the ground state's bands lie at or near their edges, and where its own levels pointed to a narrower gap. So a place that symmetry doesn't fix is usually taken from those bands, and is only rough.", "Coordinates of k are in the reciprocal axes of the conventional cell."], "structure": {"cell": {"a": 7.201, "c": 8.122}, "sites": [["Sr", "4a", 0, 0, 0], ["Ge", "4b", 0, 0, 0.5], ["As", "8d", 0.3276, 0.25, 0.125]], "relaxed_in": "r²SCAN+rVV10", "starting_structure": "a calculated one from the Alexandria database"}, "values": {"band_gap_eV": 0.7, "gap_type": "indirect", "valence_top_at": "Γ", "conduction_bottom_at": "near k = (0.67, 0, 0)", "least_direct_gap_eV": 1.08, "least_direct_gap_at": "Γ", "band_gap_with_spin_orbit_eV": 0.68}, "ground_state": {"method": "r²SCAN+rVV10", "program": "dft", "energy_above_hull_meV_per_atom": 75, "band_gap_eV": 0.43, "magnetic_order": "none"}, "notes_on_the_results": {"notes": ["The gap with spin–orbit coupling is HSE06's, less the 0.02 eV that the coupling takes from the gap in r²SCAN on this structure."]}, "run_times": {"this_property": ["HSE06 single point with band energies (8 atoms, 4×4×4 k-mesh, bands at 2 k-points): 24 s on 16 vCPUs (AMD EPYC).", "r²SCAN single point, 2 runs (8 atoms): 10 s (75 k-points) and 10 s (192 k-points) on 4 vCPUs (AMD EPYC).", "r²SCAN single point with band energies, 3 runs (8 atoms, 5×5×5 k-mesh): from 12 s (bands at 10 k-points) to 25 s (bands at 59 k-points) on 4 vCPUs (AMD EPYC), summing to 51 s.", "r²SCAN+SOC single point with band energies (8 atoms, 4×4×4 k-mesh, with a search for the band edges over many further k-points): 19 s on 16 vCPUs (AMD EPYC).", "Together these used 16 vCPU-minutes.", "Of these, the runs added for a study of the band edges with spin–orbit coupling (methods run: r²SCAN, r²SCAN+SOC) used 9.8 vCPU-minutes.", "A calculation may also rest on runs that weren't added for it."]}}